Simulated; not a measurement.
{"formula": "CuBe2", "space_group": "Fd-3m", "property": "optical response and colour of a metal", "method": {"name": "r²SCAN", "program": "dft", "known_error": "In our tests on 21 metals, its reflectance near 633 nm missed the measured one by 4 percentage points in the median, but by 19 to 28 in copper, TiN and AuAl₂, and in an earlier test by 38 in VN."}, "notes": ["The spectrum is that of independent particles, without local fields or spin–orbit coupling. The free electrons' damping isn't calculated, but taken as 0.1 eV. The transitions between bands are smeared by 0.1 eV, and their lifetimes, which would smooth peaks and dips, are left out.", "A reflectance is a flat surface's at normal incidence, and the colour is that of its mirror reflection in daylight. They and ε are means over polarisations. The film is free-standing and has that mean ε, and the sunlight is AM1.5G. The sphere is far smaller than the wavelength, and a value for a range is a mean over photon energy. The dip is the lowest clear local minimum from 390 to 750 nm, and its place is only rough.", "r²SCAN puts the filled d bands of Cu too high, so any transitions from them begin too low, in a true metal by some tenths of an eV.", "The lowest plasmon is taken as the first energy at which ε₁ rises through zero with an ε₂ under 2, or under 5 if that zero is sharp. The strongest peak of energy loss can lie far higher. Over 8 eV ε₁ often grazes zero, so the plasmon can be many eV wide, and another zero could have counted. Its energy hasn't been tested against measurement."], "values": {"unscreened_plasma_energy_of_free_electrons_eV": 5.89, "lowest_plasmon_eV": 18.21, "interband_onset_eV": null, "reflectance_percent": {"450 nm": 44, "550 nm": 44, "633 nm": 51, "650 nm": 53}, "permittivity_at_633_nm": {"ε1": -2.7, "ε2": 13}, "dip_in_reflectance": {"wavelength_nm": 500, "reflectance_percent": 40}, "interband_ε2": {"0.5 eV": 40, "0.75 eV": 31, "1 eV": 24, "1.25 eV": 19, "1.5 eV": 17, "2 eV": 12, "3 eV": 16, "5 eV": 9.0}, "plasmonic_quality_−ε1/ε2_at_633_nm": 0.21, "colour_CIELAB": {"L*": 73, "a*": 7, "b*": 1, "C*": 7}, "sunlight_absorbed_by_an_opaque_piece_percent": 41, "daylight_through_a_10_nm_film_percent": 36, "absorption_of_a_small_sphere_in_water_um2_per_um3": {"400 to 700 nm": 17, "700 to 1350 nm": 6.6}, "mean_interband_ε2_from_800_to_2500_nm": 25}, "structure": {"origin_choice": 2, "cell": {"a": 5.962}, "sites": [["Cu", "8a", 0.125, 0.125, 0.125], ["Be", "16d", 0.5, 0.5, 0.5]], "relaxed_in": "r²SCAN", "starting_structure": "a calculated one from the Materials Project"}, "ground_state": {"method": "r²SCAN", "program": "dft", "energy_above_hull_meV_per_atom": 0, "magnetic_order": "none"}, "notes_on_the_results": {"notes": ["The DFT code found the electrons' ground state again for the spectrum, with its own PAW datasets, at the structure that an earlier build had relaxed. The spectrum's ε₁ includes, at each photon energy, the part from the empty bands above those that are summed, and from the atoms' cores where their datasets allow that.", "The mean ε₁ first rises through zero at 2.22 eV, but with an ε₂ of 12 that is too damped to count as a plasmon. The lowest zero that is sharp, or has little loss, is the plasmon at 18.21 eV.", "Up to 8 eV, the mean ε₂ of the transitions between bands has local peaks of 17 at 3.1 eV and 15 at 4.5 eV. It is already over 1 at 0.3 eV, the lowest energy that is looked at, so no onset is given. A clear window, in which it stays under 1 just above the plasmon, is looked for only where the plasmon lies under 5 eV.", "Between 0.5 and 5 eV, a small sphere of it in water absorbs with its most prominent peak at 3.71 eV, where its cross-section for each volume is 38 μm² per μm³ and ε is −0.84 + 9.7i. By 5 eV that cross-section has risen further, to 59. The sphere's plasmon needs ε₁ near −3.5 and a small ε₂."]}, "run_times": {"this_property": ["r²SCAN single point with independent-particle optics (6 atoms, 10×10×10 k-mesh, 21 empty bands, k·p interpolation between the k-points): 20 s on 16 vCPUs (Intel Xeon)."]}}